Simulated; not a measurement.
{"formula": "YVMnSi2", "space_group": "I-4m2", "property": "relaxed structure and formation energy", "method": {"name": "r²SCAN", "program": "dft", "known_error": "On magnetic metals in our tests, it missed measured formation enthalpies by 0.08 eV per atom and volumes by 2% on average. Its competing phases and elements may have used any of our builds. Put on one zero, their energies agreed within 0.13 meV per atom in nine of ten, but about one magnetic run in fifty ended in another state."}, "notes": ["A learned potential took the relaxation's first steps, and DFT finished it. No distortion of lower symmetry was looked for, except any that an order of spins or orbitals brings, so the crystal may be unstable against one.", "The hull is built from a list of measured and predicted phases of these elements, in the same method. Most of those were relaxed by a learned potential and then loosely by DFT, which in a few left the potential's cell as it was.", "In our tests the cohesive energies of 22 transition metals missed by 0.4 eV per atom on average, and a compound carries its elements' errors in proportion.", "The states at the Fermi level are averaged over about 0.1 eV.", "Our list of phases has no other structure of this formula, so none was compared.", "r²SCAN can give a metal moments that are too large, or that the real one lacks, and can choose the wrong order."], "structure": {"cell": {"a": 3.959, "c": 10.742}, "sites": [["Y", "2a", 0, 0, 0], ["V", "2c", 0, 0.5, 0.25], ["Mn", "2d", 0, 0.5, 0.75], ["Si", "4e", 0, 0, 0.3886]], "relaxed_in": "r²SCAN", "before_relaxation": {"source": "a calculated one from the Alexandria database", "space_group": "I-4m2", "cell": {"a": 3.901, "c": 10.721}, "sites": [["Y", "2a", 0, 0, 0], ["V", "2c", 0, 0.5, 0.25], ["Mn", "2d", 0, 0.5, 0.75], ["Si", "4e", 0, 0, 0.3868]]}}, "values": {"formation_energy_eV_per_atom": -0.661, "energy_above_hull_meV_per_atom": 18, "cohesive_energy_eV_per_atom": 4.93, "band_gap_eV": 0.0, "states_at_fermi_level_per_eV_per_atom": 0.5, "unenhanced_sommerfeld_coefficient_mJ_per_K2_per_mol_of_atoms": 1.17, "density_g_per_cm3": 4.95, "volume_Å3_per_atom": 16.84, "magnetic_order": "ferrimagnetic", "kind_of_order_is_decided_in_this_method": true, "net_moment_μB_per_formula_unit": 0.79, "dimensions_of_bonding": 3, "is_polar": false, "nearest_neighbours_Å": {"Si–Si": 2.39, "Mn–Si": 2.48, "V–Si": 2.48, "Y–Si": 3.04}, "neighbours": {"Y": "8 Si at 3.04 Å, 4 V at 3.34 Å and 4 Mn at 3.34 Å", "V": "4 Si at 2.48 Å, 4 Mn at 2.80 Å and 4 Y at 3.34 Å", "Mn": "4 Si at 2.48 Å, 4 V at 2.80 Å and 4 Y at 3.34 Å", "Si": "1 Si at 2.39 Å, 2 V at 2.48 Å, 2 Mn at 2.48 Å and 4 Y at 3.04 Å"}, "shortest_distances_of_other_pairs_Å": {"Y–Y": 3.96, "V–V": 3.96, "Mn–Mn": 3.96}, "lowest_mixture_of_other_formulas": [{"formula": "YMn2Si2", "space_group": "I4/mmm", "share_of_atoms": 0.4, "formation_energy_eV_per_atom": -0.631, "structure_is_from": "the Materials Project"}, {"formula": "V5Si3", "space_group": "I4/mcm", "share_of_atoms": 0.32, "formation_energy_eV_per_atom": -0.622, "structure_is_from": "the Materials Project"}, {"formula": "Y2MnSi2", "space_group": "C2/m", "share_of_atoms": 0.2, "formation_energy_eV_per_atom": -0.781, "structure_is_from": "Alexandria"}, {"formula": "YSi", "space_group": "Cmcm", "share_of_atoms": 0.08, "formation_energy_eV_per_atom": -0.9, "structure_is_from": "the Materials Project"}], "energy_above_that_mixture_meV_per_atom": 18}, "notes_on_the_results": {"notes": ["The formation energy is relative to hcp Y (ferromagnetic in r²SCAN, unlike the real metal; the moments lower that metal by about 40 meV per Y atom), bcc V, antiferromagnetic δ-Mn (lower in r²SCAN than its usual form) and diamond Si."]}, "run_times": {"relaxation_and_ground_state": ["The learned potential PET-OMat, first guess at the structure, which DFT may not use (5 atoms): 9 s on 4 vCPUs (AMD EPYC).", "r²SCAN single point (5 atoms, 147 k-points, spin-polarised): 18 s on 4 vCPUs (AMD EPYC).", "r²SCAN relaxation (5 atoms, 512 k-points, spin-polarised, 6 steps): 31 s on 4 vCPUs (AMD EPYC).", "r²SCAN relaxation (20 atoms, 120 k-points, spin-polarised, 5 steps): 41 s on 16 vCPUs (AMD EPYC).", "r²SCAN single point, 10 runs (spin-polarised): from 9 s (5 atoms, 400 k-points, light settings) to 34 s (10 atoms, 200 k-points, light settings) on 4 vCPUs (AMD EPYC), summing to 2.9 min.", "r²SCAN single point, 3 runs (spin-polarised): from 17 s (20 atoms, 128 k-points, light settings) to 96 s (20 atoms, 280 k-points) on 16 vCPUs (AMD EPYC), summing to 2.3 min.", "r²SCAN single point with band energies (5 atoms, 972 k-points, bands at 210 k-points, spin-polarised): 11 s on 16 vCPUs (AMD EPYC).", "Together these used 66 vCPU-minutes."]}}